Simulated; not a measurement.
{"formula": "CsCdAsSe3", "space_group": "P2_1/c", "property": "point defect", "of": {"defect": "Li on Cd's site"}, "method": {"name": "r²SCAN+rVV10 supercell at one k-point, searched from several starting structures in PBEsol, corrected for its size, and set against HSE06's band edges", "program": "VASP 6.6.1, with our DFT code for the band edges and the permittivity, and pydefect 0.10.1 for the correction", "known_error": "Twenty-four acceptors' levels were 0.26 eV from measured ones on average, and mostly too deep, and localised holes were up to 0.8 eV too deep; formation energies were 0.5 eV off for Schottky and Frenkel pairs, nearly all in halides, and a like calculation of neutral oxygen vacancies was 0.8 eV off."}, "notes": ["Charges from +1 to −1 were calculated, in a supercell of 48 atoms whose images lie 12.5 Å apart. There, at one mean-value k-point, away from Γ, VASP relaxed nine defect structures with PBEsol, and then, with r²SCAN+rVV10, the best at each charge that the defect held. A relaxation stops, often at its first step in the second functional, once it is predicted to gain under 4 meV more in the first or 8 meV in the second, and that gain is counted. One that runs out of steps may have up to 50 meV left. The size correction (after Kumagai and Oba) uses a static permittivity of 6.5 to 10.5 by axis.", "The remaining notes are on the crystal's structure and ground state.", "The gap in r²SCAN+rVV10 is typically 20 to 30% too narrow, by our tests."], "caution": "Some of these results are doubtful; see the notes after them.", "structure": {"cell": {"a": 10.377, "b": 6.886, "c": 14.674, "beta": 132.18}, "sites": [["Cs", "4e", 0.1169, 0.207, 0.1818], ["Cd", "4e", 0.4818, 0.1714, 0.1425], ["As", "4e", 0.4027, 0.6441, 0.0321], ["Se", "4e", 0.2085, 0.1148, 0.4719], ["Se", "4e", 0.2535, 0.6848, 0.3446], ["Se", "4e", 0.3387, 0.6533, 0.6341]], "relaxed_in": "r²SCAN+rVV10", "starting_structure": "a measured one from the Crystallography Open Database"}, "values": {"host_band_gap_eV": 2.83, "stable_charges": [0, -1], "further_charges_may_be_stable": true, "transition_levels": [{"charges": "0/-1", "above_valence_band_eV": 0.59, "below_conduction_band_eV": 2.24, "kind": "hole localised at the defect"}], "formation_energy_with_fermi_level_at_valence_band_top_eV": {"0": 0.7, "-1": 1.28}, "formation_energy_with_fermi_level_in_mid_gap_eV": -0.13, "growth_for_these_energies": {"favours_the_defect": "most", "chemical_potentials_from_elements_at_0_K_eV": {"Li": -2.11, "Cd": -1.45}, "in_equilibrium_with": ["solid CsAsSe₂ from the Materials Project", "solid Li₂Se from the Materials Project", "solid CsAsSe₃ from Alexandria"]}, "unpaired_electrons": {"0": 1, "-1": 0}}, "ground_state": {"method": "r²SCAN+rVV10", "program": "our DFT code", "energy_above_hull_meV_per_atom": 0, "magnetic_order": "none"}, "notes_on_the_results": {"notes": ["Aligned by the mean electrostatic potential, HSE06's valence-band top lies 0.26 eV below r²SCAN+rVV10's, and its conduction-band bottom 0.25 eV above r²SCAN+rVV10's, whose gap is 2.32 eV with the supercell's settings. Unless it is said below, a deep level stays put while those edges move, so its depth changes by that edge's shift.", "At the level (0/−1) the hole is localised on and around one Se (one with 1 As, 3 Cs and 1 Li neighbours). Its energy is taken from the orbital that it empties, in the distorted cell with that orbital filled, since r²SCAN would spread it out, and moves with the valence-band top from r²SCAN to HSE06. In our tests holes that spread this far over their neighbours came out 0.2 to 0.3 eV too deep in a cell of the usual size. It isn't known whether the defect can turn positive, since no starting structure put a second hole into the first one's distortion.", "At a charge of −1, it has 4 Se at 2.56 to 2.67 Å, where Cd had 4 Se at 2.63 to 2.73 Å. At a charge of 0 the defect has the localised hole. 37% of its orbital is on one Se, with 45% in all on three more Se, up to 7.3 Å away. The first Se's bond to As, of 2.33 Å, lengthens by 0.05 Å, its bond to Li, of 2.57 Å, hardly changes, and its 3 bonds to Cs, of 3.59 to 3.92 Å, lengthen by between 0.08 and 0.29 Å.", "The following capture's numbers are only for information, and aren't settled, since the carrier is loosely trapped, and in GaN such a one's emission came out 0.8 eV too low. At a charge of 0 the defect can capture an electron from the conduction-band bottom, which frees 2.24 eV. The atoms then move, by 4.8 amu^½ Å in mass-weighted distance, and give 0.32 eV to phonons, so the emission peaks at 1.92 eV. Of that relaxation, 0.12 eV is the correction for the cell's size, mostly for the ions' polarisation beyond it. The motion and its forces are only those within the cell. By the forces that set off that motion, the phonons' mean energy is 22 meV, and so the Huang–Rhys factor is 15. That makes the band 0.20 eV wide at half its height in the cold, and 0.31 eV at 300 K. The two states' parabolas cross 2.9 eV up, which is the classical barrier to capture without light. Any error in HSE06's gap passes into these energies.", "At a charge of +1, r²SCAN+rVV10's own state would be stable. It is left out, since this method can't put a further hole's energy on the same footing as the trapped first one's, so the defect may well turn positive.", "These further numbers aren't settled. A state at a charge of +1 isn't counted, since this method can't put a further, loosely held hole on the same footing as the trapped first one. If it is counted, then by r²SCAN+rVV10's own states, at +1, 0 and −1, without the trapped one, (+1/−1) lies 0.41 eV above the valence-band top.", "With the Fermi level less than 1.55 eV below the conduction-band bottom its energy is below zero, so it would form until it had pushed the Fermi level back.", "Only the nearest neighbours are listed, so longer bonds may be left out. HSE06 often makes so wide a gap too narrow, by a few tenths of an eV or, in the widest, by over 2 eV, so levels may lie further from one edge or both than is given, and one just inside the true gap may be missed. The edges' error also passes into the formation energies of charged states, and of those with a shallow or localised carrier."]}, "run_times": {"this_property": ["Our DFT code, r²SCAN single point (24 atoms, 18 k-points): 27 s on 4 vCPUs (AMD EPYC).", "Our DFT code, r²SCAN single point (24 atoms, 54 k-points): 19 s on 16 vCPUs (AMD EPYC).", "Our DFT code, r²SCAN single point with band energies, 4 runs (24 atoms): from 15 s (45 k-points, bands at 4 k-points) to 35 s (18 k-points, bands at 58 k-points) on 16 vCPUs, summing to 1.7 min.", "Our DFT code, HSE06 single point with band energies (24 atoms, 18 k-points, bands at 3 k-points): 6.3 min on 32 vCPUs (Intel Xeon).", "Our DFT code, r²SCAN DFPT Γ-point phonons, permittivity and Born charges with their ground state (24 atoms, 24 k-points, further k-points of its own for the field's response): 8.0 min on 16 vCPUs (Intel Xeon).", "pydefect, finite-size charge corrections, 18 runs: 2 to 3 s each on 4 vCPUs (AMD EPYC), summing to 37 s.", "Its runs, timed or not, include those on the perfect crystal, and any on an element, but not those behind its hull of competing phases."]}}